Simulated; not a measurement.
{"title": "Infrared bands before and after a step. Dissociative adsorption, on bare Si(100), with buckled dimers (p(2×2)): HfCl₄ dissociates at its bond to Cl", "sort": "dissociative adsorption", "process": "Steps of this sort occur in chemical vapour and atomic layer deposition. These molecules and this surface are one of many combinations that were calculated for comparison, and need not be a working process.", "equation": "HfCl₄ → HfCl₃* + Cl*", "notation": "A star marks what is bound to the surface.", "surface": "bare Si(100), with buckled dimers (p(2×2))", "molecules": ["HfCl₄, hafnium tetrachloride"], "series": [{"series": "on several surfaces: HfCl₄ dissociates at its bond to Cl", "what_changes": "the surface", "here": "bare Si(100), with buckled dimers (p(2×2))"}, {"series": "on bare Si(100), with buckled dimers (p(2×2)): MCl₄ dissociates at its bond to Cl", "what_changes": "the central atom M", "here": "Hf"}, {"series": "on bare Si(100), with buckled dimers (p(2×2)): HfL₄ dissociates at its bond to L", "what_changes": "the ligand L", "here": "Cl"}, {"series": "on bare Si(100), with buckled dimers (p(2×2)): HfCl₄ loses one Cl after another, the first as it arrives from the gas", "what_changes": "the number of ligands already lost", "here": 0}], "method": {"structures": "The slab was cut from the bulk crystal, with 7 atomic layers and an H-capped back. The lowest 2 layers and their H are held. The cell has r²SCAN+rVV10's own lattice constants. The p(2×2) buckling stands in for the real face's closely related c(4×2). A learned potential (or in a few steps a rule) proposed the step's product, and r²SCAN+rVV10 in our DFT code relaxed it and the surface before the step. Lower forms may exist. The periodic cell is 10.87 by 10.87 Å at 90°, with about 10 Å of vacuum along z. For this record each method relaxed all but the 32 held atoms again, in that same cell, by our quasi-Newton optimiser on VASP's forces, to 0.015 eV/Å unless a doubt says otherwise.", "dft": "Plane-wave PAW DFT in VASP 6.6.1, with a cutoff of 520 eV, a 2×2 mesh of k-points shifted from Γ by 0.5 and 0.5 of a step, Gaussian smearing of 0.01 eV, a dipole correction, and no spin unless a note says so. A value is r²SCAN+rVV10's unless it names another method.", "vibrations": "Each method's force constants are from central differences of its forces, at ±0.03 Å, or ±0.015 Å for an H on C, N, O, F or another H. Only the atoms whose positions are listed move: the added and the reacting groups, some other groups whose bond to H the step stretches, shortens or turns, and some of the atoms that hold them. The others are held in place, and atoms that a translation of the slab relates share their constants.", "bands": "A band gathers nearby modes with one assignment, and gives their summed intensity and their mean wavenumber, weighted by the intensities of r²SCAN+rVV10's modes. Another method's modes, and those with every moving H replaced by D, are matched by overlap, and left out where that is poor. Modes under 300 cm⁻¹ aren't given, nor the slab's own, nor most that are dark because like groups move out of phase. A band's coupling is the kinetic energy that the held neighbours would have as free masses, as a share of its own. It's stated from 4%, where the band is less sure, and the band is left out from 8%, or from 30% for a ligand's own motion. Some that are given still lie among the slab's own phonons, and would mix with them.", "assignments": "Our code makes the assignments, by each bond's share of the potential energy and the bends' kinetic energies. Shares are rough for bends, and for bonds in a ring or a bridge, so a name with a share under half is unsure too. “On” lists a group's bonded neighbours, and a dash says nothing of a bond's order. A force constant is the Cartesian one between the bond's two atoms, along the bond, and not a valence one.", "intensities": "An intensity is the usual double-harmonic one, per mole of cells, for only the named directions of the field. The normal one is from the slope of the whole cell's dipole, so it includes the slab's screening, and is that for a field in the vacuum. That slope is found from the forces in fields of ±0.1 V/Å. The in-plane one sums both directions, from PBEsol's Born charges by perturbation theory, with no dipole correction. These are rough on so few k-points, and what their sum misses zero by is taken off the slab's own heavy atoms. "}, "known_errors": ["Against 31 measured bands of groups on semiconductors, r²SCAN+rVV10's wavenumbers (with anharmonicity for stretches of H, and otherwise harmonic) are a median 0.6% off, or 12 cm⁻¹, with 12 too high. 30 are within 6%, and the worst is 7% off. Of 23 differences of 20 cm⁻¹ or more between like bands, 23 have the right sign, and their median error is 30%. That passed our marks, which were a median of 2.5%, nine in ten within 6%, four signs in five, and differences to 50%.", "Intensities weren't checked on surfaces. In 21 measured bands of 8 small gases, r²SCAN+rVV10's are a median 18% off, and lie between 0.7 and 1.6 times the measured ones, which are themselves unsure by 10 to 20%.", "On 10 structures, letting one more shell of atoms move moved the bands above 1200 cm⁻¹ by a median of under 0.1% (at most 0.9%), and moved or split the lower ones by a median 0.7% (at most 7.4%). The former's intensities of over 10 km/mol changed by a median of under 1% (at most 87%).", "On 10 structures, a cutoff of 800 eV with finer grids (or on a metal a finer k-mesh and semicore shells) moved the bands above 1200 cm⁻¹ by a median 0.4% (at most 0.9%), and moved or split the lower ones by a median 0.2% (at most 2.1%). The former's intensities of over 10 km/mol changed by a median 3% (at most 25%).", "Wavenumbers are unscaled, and are for this one structure at rest, with its periodic images moving in phase. Overtones, Fermi resonances, line widths, temperature, other conformers and sites, and coupling to groups that are held are all left out."], "after_the_step": {"moving_atoms": "HfSi₄Cl₄", "modes_given": "4 of 27", "bands": [{"assignment": "Si–Cl stretch of Cl on Si", "at": "Cl75", "modes": 1, "harmonic_per_cm": {"r²SCAN+rVV10": 528, "rev-vdW-DF2": 503, "PBEsol": 520}, "normal_intensity_km_per_mol": {"r²SCAN+rVV10": 17, "rev-vdW-DF2": 15, "PBEsol": 16}, "in_plane_intensity_km_per_mol": {"PBEsol": 37}, "bond_Å": {"r²SCAN+rVV10": 2.074, "rev-vdW-DF2": 2.095, "PBEsol": 2.078}, "force_constant_eV_per_Å2": 13.7}, {"assignment": "Hf–Cl stretch of Cl on Hf", "at": "Cl74", "modes": 1, "harmonic_per_cm": {"r²SCAN+rVV10": 392, "rev-vdW-DF2": 383, "PBEsol": 389}, "normal_intensity_km_per_mol": {"r²SCAN+rVV10": 19, "rev-vdW-DF2": 17, "PBEsol": 18}, "in_plane_intensity_km_per_mol": {"PBEsol": 18}, "bond_Å": {"r²SCAN+rVV10": 2.298, "rev-vdW-DF2": 2.306, "PBEsol": 2.292}, "force_constant_eV_per_Å2": 16.1}, {"assignment": "Hf–Cl stretch of Cl on Hf", "at": "Cl76 Cl77", "share_percent": 55, "mixed_with": "motion of the slab's own bonds (38%)", "coupling_percent": 16, "modes": 2, "harmonic_per_cm": {"r²SCAN+rVV10": 339, "rev-vdW-DF2": 327, "PBEsol": 330}, "range_per_cm": [326, 356], "normal_intensity_km_per_mol": {"r²SCAN+rVV10": 3.1, "rev-vdW-DF2": 3.0, "PBEsol": 1.3}, "in_plane_intensity_km_per_mol": {"PBEsol": 160}, "bond_Å": {"r²SCAN+rVV10": 2.358, "rev-vdW-DF2": 2.37, "PBEsol": 2.355}, "force_constant_eV_per_Å2": 11.2}], "agreement": "rev-vdW-DF2's wavenumbers lie a mean 3.5% below r²SCAN+rVV10's, and it agrees on the order of 3 of 3 pairs of bands 20 to 200 cm⁻¹ apart. PBEsol's wavenumbers lie a mean 1.6% below r²SCAN+rVV10's, and it agrees on the order of 3 of 3 pairs of bands 20 to 200 cm⁻¹ apart.", "positions_Å": "Si41 4.18 6.71 12.37; Si49 3.23 5.04 13.76; Si50 5.84 7.62 13.85; Si52 4.91 3.33 13.67; Hf73 3.62 6.97 15.66; Cl74 5.01 6.26 17.35; Cl75 5.57 2.71 15.54; Cl76 1.49 6.55 16.51; Cl77 3.31 9.30 15.35"}, "notes": ["No bands were calculated before the step, where the reacting site has only bare atoms."], "run_times": ["r²SCAN+rVV10 relaxation in VASP, after a rough warm-up in PBEsol (77 atoms): 427 s on 32 vCPUs (AMD EPYC).", "r²SCAN+rVV10 force constants and dipole derivatives by finite differences in VASP, after a rough warm-up in PBEsol, 3 runs (77 atoms): 1,370 to 3,824 s each on 32 vCPUs (AMD EPYC, Intel Xeon).", "r²SCAN+rVV10 forces in two fields along the normal in VASP, after a rough warm-up in PBEsol (77 atoms): 730 s on 32 vCPUs (AMD EPYC).", "rev-vdW-DF2 relaxation in VASP, after a rough warm-up in PBEsol (77 atoms): 1,326 s on 16 vCPUs (AMD EPYC).", "rev-vdW-DF2 force constants and dipole derivatives by finite differences in VASP, after a rough warm-up in PBEsol, 2 runs (77 atoms): 1,260 to 6,102 s each on 16 vCPUs (AMD EPYC).", "rev-vdW-DF2 forces in two fields along the normal in VASP, after a rough warm-up in PBEsol (77 atoms): 563 s on 16 vCPUs (AMD EPYC).", "PBEsol relaxation in VASP, after a rough warm-up in PBEsol (77 atoms): 610 s on 16 vCPUs (AMD EPYC).", "PBEsol force constants and dipole derivatives by finite differences in VASP, after a rough warm-up in PBEsol, 2 runs (77 atoms): 712 to 4,275 s each on 16 vCPUs (AMD EPYC).", "PBEsol Born charges by perturbation theory in VASP, after a rough warm-up in PBEsol (77 atoms): 3,346 s on 16 vCPUs (AMD EPYC).", "PBEsol forces in two fields along the normal in VASP, after a rough warm-up in PBEsol (77 atoms): 388 s on 16 vCPUs (AMD EPYC)."]}